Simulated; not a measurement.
{"material": "Ti₃Pt on InGaAs₂(001)", "family": "metallic compounds on III–V and II–VI semiconductors", "design": {"semiconductor": "InGaAs2", "face": "(001)", "contact": "Ti3Pt"}, "name": "Ti₃Pt on InGaAs₂(001)", "semiconductor": "InGaAs2", "semiconductor_face": "(001)", "contact": "Ti3Pt", "contact_structure": "relaxed from COD 1523943", "contact_space_group": "Pm-3n", "spin": "none, so any magnetic order is left out", "terminating_element": null, "segregated_element": null, "method": "Periodic cells of alternating semiconductor and contact, each with two interfaces and its own orientation of the contact, which takes the strain. The learned potential PET-MAD chose each cell's endings and arrangement. Our DFT code then relaxed all but the semiconductor's middle in r²SCAN (PAW, 480 eV). A barrier joins r²SCAN's Fermi level to the bulk's HSE06 band edges through the electrostatic potential in that middle, with spin–orbit coupling in the valence edge. It and the interface energy are means of the cell's two interfaces. The interface energy is against the bulk semiconductor and the strained contact, whose strain energy is the learned potential's, at the chemical potentials given, which are in the middle of any range that is left free, and against the pure element for any added atoms. That with no reservoir has each cell at the potentials that favour it least, of those that the two crystals allow with the difference between the two mixed elements held as given. A relaxation has settled once its forces are under 0.12 eV/Å and the next step promises under 0.03 eV, or once they are under 0.35 eV/Å and two steps have gained under 0.03 eV.", "check_against_measurements": {"summary": "This method failed its comparison with measurements on such contacts. Against 47 published barriers of cleanly laid contacts on III–V crystals, nearly all pure metals and two on an antimony-covered face, it was 0.30 eV off (root mean square), and 0.19 eV too low on average. The difference between two contacts on one crystal was 0.22 eV off, which is worse than the 0.17 eV of predicting none, though the difference between two semiconductors under one metal did beat that. These compounds, the ordered alloys and interface energies are unchecked. So these values are this method's, and aren't known to be a real contact's.", "properties": {}}, "notes": ["arsenic's chemical potential is against its layers as r²SCAN relaxed them, which lie much further apart than in grey arsenic", "every interface is clean and at 0 K; the search lets the outer 3 to 4 Å of each crystal mix, which for a reactive metal can take up most or all of the contact, as that may be only 11 Å thick", "the search is short and can miss the lowest arrangement, and the barriers have no image lowering or band bending", "the k-mesh is shifted to leave out the zone's centre, so states at a band's very edge aren't sampled; a negative barrier means that the Fermi level lies in the band, and its size is rough", "VASP supplied the band edges' small steps from the k-mesh to the true extrema, and the spin–orbit shift", "the two mixed elements' chemical potentials differ as the energies of formation of InAs and GaAs do, or as nearly as the contact allows", "InGaAs₂ is an ordered crystal, which stands for the alloy with equal parts"], "caution": "Some of these results are doubtful; see the notes after them.", "electron_barrier_eV": -0.13, "hole_barrier_eV": 0.64, "hse06_band_gap_eV": 0.52, "interface_energy_J_per_m2": -0.06, "interface_energy_with_no_reservoir_J_per_m2": 0.8, "values_are": "means over the cells", "cells_without_a_result": 0, "barrier_standard_error_eV": 0.14, "barrier_standard_error_is": "from the 0.14 eV by which such a contact's cells usually scatter", "chemical_potentials_against_the_elements_eV": {"In": -0.36, "Ga": -0.49, "As": -0.36, "Ti": -0.47, "Pt": -1.4}, "cells": [{"contact_face": "(110)", "contact_strains_percent": [1.3, -4.5], "area_angstrom2": 103.5, "formula": "As54Ga24In25Pt18Ti74", "electron_barrier_eV": -0.13, "hole_barrier_eV": 0.64, "interface_energy_J_per_m2": -0.06, "rough_electron_barriers_at_the_semiconductors_upper_and_lower_faces_from_the_field_in_its_middle_eV": [-0.01, -0.24], "k_mesh": [4, 2, 1], "largest_force_eV_per_angstrom": 0.063, "relaxation_settled": true, "thickest_mixed_layer_angstrom": 1.6, "contact_atoms": 92, "contact_atoms_over_3.6_angstrom_from_the_semiconductors": 54, "structure_from_the_learned_potential": {"lattice_angstrom": [[8.308, 0.0, 0.0], [0.0, 12.462, 0.0], [2.17, -6.153, 38.982]], "species": ["Pt", "Pt", "Pt", "Pt", "Pt", "Pt", "Ti", "Ti", "Ti", "Ti", "Ti", "Ti", "Ti", "Ti", "Ti", "Ti", "Ti", "Ti", "Ti", "Ti", "Ti", "Ti", "Ti", "Ti", "As", "As", "As", "As", "As", "As", "Ti", "In", "In", "In", "In", "In", "In", "As", "As", "As", "As", "As", "As", "Ga", "Ga", "Ga", "Ga", "Ga", "Ga", "As", "As", "As", "As", "As", "As", "In", "In", "In", "In", "In", "In", "As", "As", "As", "As", "As", "As", "Ga", "Ga", "Ga", "Ga", "Ga", "Ga", "As", "As", "As", "As", "As", "As", "In", "In", "In", "In", "In", "In", "As", "As", "As", "As", "As", "As", "Ga", "Ga", "Ga", "Ga", "Ga", "Ga", "As", "As", "As", "As", "As", "As", "In", "In", "In", "In", "In", "In", "As", "As", "As", "As", "As", "As", "Ga", "Ga", "Ga", "Ga", "Ga", "Ga", "In", "Ti", "As", "As", "As", "As", "As", "As", "Ti", "Ti", "Ti", "Ti", "Ti", "Ti", "Ti", "Ti", "Ti", "Ti", "Ti", "Ti", "Ti", "Ti", "Ti", "Ti", "Ti", "Ti", "Pt", "Pt", "Pt", "Pt", "Pt", "Pt", "Ti", "Ti", "Ti", "Ti", "Ti", "Ti", "Ti", "Ti", "Ti", "Ti", "Ti", "Ti", "Ti", "Ti", "Ti", "Ti", "Ti", "Ti", "Pt", "Pt", "Pt", "Pt", "Pt", "Pt", "Ti", "Ti", "Ti", "Ti", "Ti", "Ti", "Ti", "Ti", "Ti", "Ti", "Ti", "Ti", "Ti", "Ti", "Ti", "Ti", "Ti", "Ti"], "cartesian_positions_angstrom": [[2.036, 6.178, -15.783], [6.155, 6.172, -15.781], [4.79, 2.02, -15.731], [3.397, 10.332, -15.742], [7.536, 10.341, -15.729], [0.654, 2.012, -15.711], [4.059, 7.687, -14.929], [4.132, 4.666, -14.915], [1.327, 8.827, -14.942], [6.863, 3.524, -14.924], [1.253, 11.839, -14.848], [6.933, 0.513, -14.838], [8.25, 6.182, -14.15], [4.092, 12.412, -13.964], [1.356, 4.091, -13.914], [6.832, 8.27, -13.938], [2.698, 2.027, -13.831], [5.482, 10.332, -13.877], [2.592, 6.609, -12.92], [2.726, 9.835, -12.964], [5.459, 2.505, -12.962], [5.602, 5.757, -12.897], [0.018, 1.516, -12.759], [8.162, 10.828, -12.784], [0.66, 8.306, -12.51], [7.525, 4.057, -12.493], [4.619, 8.174, -12.451], [3.582, 4.204, -12.436], [1.998, 12.283, -12.396], [6.177, 0.039, -12.394], [-0.022, 6.171, -11.393], [2.068, 2.31, -10.65], [6.245, 10.029, -10.6], [5.864, 6.272, -10.117], [2.418, 6.264, -10.12], [2.094, 10.103, -10.221], [6.241, 2.278, -10.241], [-0.016, 6.237, -8.755], [4.047, 2.08, -8.795], [4.272, 10.382, -8.766], [0.083, 2.077, -8.769], [8.251, 10.392, -8.76], [4.139, 6.25, -8.255], [0.014, 0.0, -7.335], [8.285, 4.13, -7.346], [8.328, 8.35, -7.341], [4.169, 12.469, -7.361], [4.111, 4.007, -7.201], [4.192, 8.472, -7.173], [6.237, 0.012, -5.965], [6.234, 4.13, -5.935], [6.294, 8.32, -5.91], [2.097, 12.454, -5.965], [2.016, 4.141, -5.919], [2.067, 8.331, -5.925], [6.231, 10.385, -4.323], [6.231, 2.077, -4.323], [6.231, 6.231, -4.323], [2.077, 10.385, -4.323], [2.077, 2.077, -4.323], [2.077, 6.231, -4.323], [0.0, 10.385, -2.726], [8.308, 2.077, -2.726], [8.308, 6.231, -2.726], [4.154, 10.385, -2.726], [4.154, 2.077, -2.726], [4.154, 6.231, -2.726], [0.0, 0.0, -1.363], [8.308, 4.154, -1.363], [8.308, 8.308, -1.363], [4.154, 12.462, -1.363], [4.154, 4.154, -1.363], [4.154, 8.308, -1.363], [6.231, 0.0, 0.0], [6.231, 4.154, 0.0], [6.231, 8.308, 0.0], [2.077, 12.462, 0.0], [2.077, 4.154, 0.0], [2.077, 8.308, 0.0], [6.231, 10.385, 1.597], [6.231, 2.077, 1.597], [6.231, 6.231, 1.597], [2.077, 10.385, 1.597], [2.077, 2.077, 1.597], [2.077, 6.231, 1.597], [0.0, 10.385, 3.195], [8.308, 2.077, 3.195], [8.308, 6.231, 3.195], [4.154, 10.385, 3.195], [4.154, 2.077, 3.195], [4.154, 6.231, 3.195], [0.0, 0.0, 4.557], [8.308, 4.154, 4.557], [8.308, 8.308, 4.557], [4.154, 12.462, 4.557], [4.154, 4.154, 4.557], [4.154, 8.308, 4.557], [6.25, -0.035, 5.879], [6.217, 4.184, 5.957], [6.223, 8.259, 5.937], [2.104, 12.461, 6.001], [2.074, 4.14, 5.907], [2.061, 8.311, 5.915], [6.286, 2.032, 7.433], [1.899, 6.222, 7.47], [6.364, 10.365, 7.477], [2.127, 2.126, 7.579], [1.997, 10.33, 7.585], [6.198, 6.233, 7.637], [4.27, 10.293, 9.088], [-0.015, 2.182, 9.079], [3.915, 6.142, 9.152], [4.301, 1.864, 9.164], [8.267, 6.487, 9.257], [8.286, 10.395, 9.329], [2.989, 8.145, 10.311], [8.012, 4.286, 10.452], [0.233, 0.157, 10.511], [4.004, 12.294, 10.575], [5.642, 8.738, 10.608], [5.229, 3.488, 10.77], [2.549, 4.717, 11.046], [0.273, 8.45, 11.129], [1.419, 10.406, 12.64], [7.012, 2.024, 12.687], [8.289, 6.334, 12.684], [5.515, 10.465, 12.722], [2.734, 1.985, 12.72], [4.331, 6.34, 12.728], [6.301, 4.584, 12.871], [3.444, 8.806, 12.972], [0.778, 3.709, 13.001], [6.322, 7.942, 13.058], [0.692, 0.474, 13.076], [3.483, 11.997, 13.093], [3.537, 4.172, 14.076], [2.136, 6.244, 14.149], [4.887, 2.117, 14.175], [7.633, 10.397, 14.217], [6.246, 0.03, 14.254], [0.732, 8.335, 14.255], [7.618, 5.672, 15.072], [2.121, 10.95, 15.117], [7.68, 2.689, 15.104], [4.817, 9.824, 15.127], [4.933, 6.831, 15.143], [2.053, 1.524, 15.155], [1.427, 4.175, 15.916], [5.583, 4.188, 15.929], [2.81, 8.322, 15.964], [0.022, 0.023, 15.973], [4.172, 0.012, 15.969], [6.956, 8.323, 15.974], [0.722, 9.864, 16.895], [3.49, 5.692, 16.85], [6.264, 1.557, 16.884], [0.736, 6.792, 16.877], [3.495, 2.654, 16.857], [6.255, 10.941, 16.904], [7.66, 4.187, 17.755], [2.105, 0.021, 17.778], [4.875, 8.32, 17.789], [6.275, 6.252, 17.814], [0.724, 2.11, 17.826], [3.487, 10.4, 17.829], [7.647, 8.86, 18.704], [2.118, 4.717, 18.69], [4.868, 0.566, 18.691], [2.117, 7.782, 18.708], [4.888, 3.647, 18.677], [7.653, 11.947, 18.702], [0.037, 6.254, 19.607], [2.804, 2.11, 19.588], [5.57, 10.402, 19.606], [4.189, 6.248, 19.605], [6.957, 2.106, 19.593], [1.418, 10.398, 19.604], [6.262, 7.781, 20.502], [0.719, 3.65, 20.502], [3.504, 11.936, 20.489], [6.267, 4.724, 20.494], [0.717, 0.567, 20.494], [3.5, 8.857, 20.521], [4.877, 2.111, 21.35], [7.648, 10.398, 21.365], [2.107, 6.252, 21.398], [3.5, 4.194, 21.426], [6.261, 0.022, 21.409], [0.72, 8.314, 21.441], [4.89, 6.803, 22.36], [7.643, 2.662, 22.334], [2.115, 10.928, 22.3], [7.639, 5.704, 22.358], [2.108, 1.578, 22.287], [4.884, 9.842, 22.354]]}, "structure_relaxed_in_r2scan": {"lattice_angstrom": [[8.308, 0.0, 0.0], [0.0, 12.462, 0.0], [2.169, -6.131, 38.978]], "species": ["Pt", "Pt", "Pt", "Pt", "Pt", "Pt", "Ti", "Ti", "Ti", "Ti", "Ti", "Ti", "Ti", "Ti", "Ti", "Ti", "Ti", "Ti", "Ti", "Ti", "Ti", "Ti", "Ti", "Ti", "As", "As", "As", "As", "As", "As", "Ti", "In", "In", "In", "In", "In", "In", "As", "As", "As", "As", "As", "As", "Ga", "Ga", "Ga", "Ga", "Ga", "Ga", "As", "As", "As", "As", "As", "As", "In", "In", "In", "In", "In", "In", "As", "As", "As", "As", "As", "As", "Ga", "Ga", "Ga", "Ga", "Ga", "Ga", "As", "As", "As", "As", "As", "As", "In", "In", "In", "In", "In", "In", "As", "As", "As", "As", "As", "As", "Ga", "Ga", "Ga", "Ga", "Ga", "Ga", "As", "As", "As", "As", "As", "As", "In", "In", "In", "In", "In", "In", "As", "As", "As", "As", "As", "As", "Ga", "Ga", "Ga", "Ga", "Ga", "Ga", "In", "Ti", "As", "As", "As", "As", "As", "As", "Ti", "Ti", "Ti", "Ti", "Ti", "Ti", "Ti", "Ti", "Ti", "Ti", "Ti", "Ti", "Ti", "Ti", "Ti", "Ti", "Ti", "Ti", "Pt", "Pt", "Pt", "Pt", "Pt", "Pt", "Ti", "Ti", "Ti", "Ti", "Ti", "Ti", "Ti", "Ti", "Ti", "Ti", "Ti", "Ti", "Ti", "Ti", "Ti", "Ti", "Ti", "Ti", "Pt", "Pt", "Pt", "Pt", "Pt", "Pt", "Ti", "Ti", "Ti", "Ti", "Ti", "Ti", "Ti", "Ti", "Ti", "Ti", "Ti", "Ti", "Ti", "Ti", "Ti", "Ti", "Ti", "Ti"], "cartesian_positions_angstrom": [[2.028, 6.151, -15.788], [6.146, 6.162, -15.791], [4.789, 2.003, -15.74], [3.383, 10.314, -15.755], [7.533, 10.328, -15.747], [0.64, 1.99, -15.724], [4.031, 7.667, -14.929], [4.147, 4.646, -14.912], [1.34, 8.82, -14.961], [6.844, 3.496, -14.934], [1.232, 11.809, -14.872], [6.936, 0.507, -14.864], [8.244, 6.163, -14.192], [4.084, 12.391, -14.018], [1.339, 4.071, -13.954], [6.829, 8.246, -14.006], [2.692, 2.002, -13.921], [5.469, 10.305, -13.97], [2.551, 6.553, -12.911], [2.739, 9.83, -12.943], [5.419, 2.456, -12.952], [5.63, 5.774, -12.896], [0.015, 1.512, -12.786], [8.137, 10.784, -12.814], [0.638, 8.312, -12.508], [7.52, 4.017, -12.481], [4.612, 8.161, -12.437], [3.586, 4.178, -12.415], [1.97, 12.294, -12.412], [6.181, -0.025, -12.416], [-0.034, 6.16, -11.446], [2.028, 2.262, -10.717], [6.283, 10.014, -10.636], [5.892, 6.309, -10.109], [2.386, 6.305, -10.105], [2.102, 10.195, -10.221], [6.262, 2.146, -10.249], [-0.011, 6.248, -8.711], [4.028, 2.077, -8.813], [4.304, 10.406, -8.761], [0.091, 2.069, -8.735], [8.261, 10.417, -8.722], [4.142, 6.265, -8.27], [0.022, 0.004, -7.305], [8.28, 4.126, -7.344], [8.34, 8.371, -7.337], [4.172, 12.479, -7.366], [4.109, 4.003, -7.224], [4.198, 8.494, -7.183], [6.235, 0.018, -5.95], [6.224, 4.132, -5.932], [6.298, 8.32, -5.906], [2.108, 12.456, -5.947], [2.018, 4.145, -5.917], [2.077, 8.333, -5.915], [6.231, 10.385, -4.323], [6.231, 2.077, -4.323], [6.231, 6.231, -4.323], [2.077, 10.385, -4.323], [2.077, 2.077, -4.323], [2.077, 6.231, -4.323], [0.0, 10.385, -2.726], [8.308, 2.077, -2.726], [8.308, 6.231, -2.726], [4.154, 10.385, -2.726], [4.154, 2.077, -2.726], [4.154, 6.231, -2.726], [0.0, 0.0, -1.363], [8.308, 4.154, -1.363], [8.308, 8.308, -1.363], [4.154, 12.462, -1.363], [4.154, 4.154, -1.363], [4.154, 8.308, -1.363], [6.231, 0.0, 0.0], [6.231, 4.154, 0.0], [6.231, 8.308, 0.0], [2.077, 12.462, 0.0], [2.077, 4.154, 0.0], [2.077, 8.308, 0.0], [6.231, 10.385, 1.597], [6.231, 2.077, 1.597], [6.231, 6.231, 1.597], [2.077, 10.385, 1.597], [2.077, 2.077, 1.597], [2.077, 6.231, 1.597], [0.0, 10.385, 3.195], [8.308, 2.077, 3.195], [8.308, 6.231, 3.195], [4.154, 10.385, 3.195], [4.154, 2.077, 3.195], [4.154, 6.231, 3.195], [0.0, 0.0, 4.557], [8.308, 4.154, 4.557], [8.308, 8.308, 4.557], [4.154, 12.462, 4.557], [4.154, 4.154, 4.557], [4.154, 8.308, 4.557], [6.248, -0.037, 5.88], [6.221, 4.18, 5.947], [6.232, 8.266, 5.929], [2.101, 12.482, 5.977], [2.075, 4.14, 5.903], [2.066, 8.313, 5.908], [6.297, 2.032, 7.447], [1.913, 6.218, 7.478], [6.404, 10.366, 7.489], [2.13, 2.133, 7.592], [2.049, 10.356, 7.56], [6.208, 6.232, 7.636], [4.296, 10.241, 9.08], [-0.002, 2.144, 9.098], [3.93, 6.16, 9.16], [4.303, 1.876, 9.168], [8.276, 6.439, 9.261], [8.354, 10.342, 9.301], [3.009, 8.167, 10.345], [7.913, 4.244, 10.469], [0.223, 0.072, 10.523], [3.96, 12.256, 10.543], [5.683, 8.696, 10.633], [5.218, 3.443, 10.846], [2.467, 4.807, 11.056], [0.318, 8.411, 11.155], [1.414, 10.416, 12.636], [7.023, 2.046, 12.684], [8.262, 6.335, 12.685], [5.459, 10.458, 12.718], [2.682, 2.01, 12.689], [4.348, 6.339, 12.729], [6.268, 4.591, 12.896], [3.398, 8.799, 13.007], [0.768, 3.722, 13.028], [6.334, 7.999, 13.081], [0.645, 0.454, 13.087], [3.494, 12.046, 13.091], [3.512, 4.174, 14.134], [2.126, 6.255, 14.154], [4.867, 2.109, 14.195], [7.615, 10.414, 14.218], [6.238, 0.034, 14.262], [0.726, 8.35, 14.302], [7.59, 5.674, 15.086], [2.118, 10.986, 15.121], [7.679, 2.698, 15.118], [4.782, 9.828, 15.142], [4.92, 6.841, 15.155], [2.03, 1.534, 15.153], [1.409, 4.19, 15.925], [5.566, 4.189, 15.928], [2.796, 8.333, 15.97], [0.013, 0.038, 15.966], [4.16, 0.023, 15.964], [6.936, 8.338, 15.971], [0.707, 9.884, 16.898], [3.48, 5.717, 16.878], [6.252, 1.568, 16.886], [0.715, 6.788, 16.878], [3.482, 2.655, 16.872], [6.24, 10.94, 16.901], [7.644, 4.198, 17.754], [2.103, 0.029, 17.772], [4.864, 8.327, 17.79], [6.261, 6.258, 17.805], [0.711, 2.117, 17.806], [3.474, 10.407, 17.82], [7.634, 8.865, 18.704], [2.098, 4.715, 18.687], [4.858, 0.557, 18.69], [2.104, 7.802, 18.704], [4.876, 3.657, 18.679], [7.644, 11.966, 18.693], [0.028, 6.26, 19.598], [2.789, 2.113, 19.578], [5.561, 10.405, 19.597], [4.179, 6.257, 19.596], [6.945, 2.113, 19.58], [1.409, 10.409, 19.595], [6.263, 7.802, 20.5], [0.715, 3.658, 20.484], [3.496, 11.958, 20.481], [6.244, 4.714, 20.485], [0.709, 0.559, 20.476], [3.49, 8.86, 20.506], [4.871, 2.113, 21.355], [7.639, 10.403, 21.372], [2.103, 6.257, 21.384], [3.485, 4.193, 21.408], [6.253, 0.026, 21.396], [0.72, 8.326, 21.423], [4.875, 6.79, 22.324], [7.636, 2.653, 22.305], [2.096, 10.933, 22.282], [7.641, 5.732, 22.315], [2.108, 1.583, 22.268], [4.871, 9.862, 22.33]]}}], "notes_on_the_results": {"notes": ["in cell 1 the two interfaces together are rich in the semiconductor's anions, as the search could choose among a face's endings and add atoms; a real contact with fewer to draw on could have another barrier", "at electron barriers under 0.17 eV the Fermi level is inside r²SCAN's own conduction band, whose electrons may hold the barrier up", "in its cell the two crystals have mixed, so the interface isn't abrupt: the barrier there is that of the mixed layer found, and not of the contact's own crystal and face, and the interface energy includes the heat of that reaction, as far as this thin cell and short search let it go", "the search could add or remove atoms at the chemical potentials given, as if from a reservoir, and the interface energy includes what that gained; had the two crystals been their only source, with pure elements left over or the alloy's proportions shifted, the same cells would give 0.80 J/m², or less if those elements reacted in turn", "along (001) this ordered alloy is a stack of pure planes, and the search tried only three of each face's four endings, so which parent compound's layer meets the contact, and a surplus of up to a plane, may come from that limit or from only a slight preference", "the calculated gap is 0.2 to 0.4 eV narrower than the measured one"]}, "run_times": ["structure search with the learned potential PET-MAD (195 atoms): 1,370 s on 16 vCPUs (AMD EPYC).", "r²SCAN relaxation in our DFT code (195 atoms): 238 s on 60 vCPUs (AMD EPYC).", "r²SCAN single point in our DFT code (195 atoms): 488 s on 60 vCPUs (AMD EPYC)."]}